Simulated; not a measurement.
{"formula": "FeSi", "space_group": "P2_13", "property": "relaxed structure and ground state", "method": {"name": "PBE+D3", "program": "dft", "in_general": "The crystal is relaxed with density functional theory in a plane-wave PAW code, using PBE+D3, with spin. That is PBE, a GGA functional, with the D3(BJ) correction for dispersion forces. DFT starts from a learned potential's guess (PET-MAD or PET-OMat) where that lies near the starting structure, and from the starting structure too where the guess goes far. A few collinear magnetic orders are tried wherever a moment survives, and the relaxation keeps the starting symmetry unless such an order lowers it. All this is at 0 K, for perfectly ordered crystals, without zero-point energy, spin–orbit coupling or a Hubbard U."}, "structure": {"cell": {"a": 4.401}, "sites": [["Fe", "4a", 0.1126, 0.1126, 0.1126], ["Si", "4a", 0.4087, 0.4087, 0.4087]], "relaxed_in": "PBE+D3", "starting_structure": "a calculated one from the Materials Project", "before_relaxation": {"space_group": "P2_13", "cell": {"a": 4.402}, "sites": [["Fe", "4a", 0.1131, 0.1131, 0.1131], ["Si", "4a", 0.4087, 0.4087, 0.4087]]}}, "values": {"volume_Å3_per_atom": 10.66, "density_g_per_cm3": 6.54, "formation_energy_eV_per_atom": -0.644, "band_gap_eV": 0.15, "least_direct_gap_eV": 0.18, "magnetic_order": "none"}, "notes_on_the_results": {"notes": ["Relaxed FeSi: space group P2_13, 8 atoms in the primitive cell, 10.66 Å³ per atom, 6.54 g/cm³", "Neighbours: Fe has 7 Si (1 at 2.26, 3 at 2.29 and 3 at 2.47 Å) and 6 Fe at 2.70 Å. Si has 7 Fe (1 at 2.26, 3 at 2.29 and 3 at 2.47 Å). The shortest Si–Si distance is 2.73 Å.", "Formation energy: −0.644 eV per atom, from ferromagnetic bcc Fe (space group Im-3m) and Si (space group Fd-3m).", "Magnetism: no moments. No lower state came from starting with parallel or opposed spins.", "Band gap (PBE+D3): 0.15 eV, indirect, from a point near k = (0.31, 0.1, 0.07) to a point near k = (0.36, 0, 0.18). At their nearest, the two edges' k-points lie 0.22 Å⁻¹ apart. The least direct gap is 0.18 eV, at a point near k = (0.38, 0.12, 0.07). Here k is in the reciprocal axes of the conventional cell."]}, "run_times": {"this_calculation": ["PBE+D3 single point, 15 runs: from 3 s (8 atoms, 128 k-points, spin-polarised, light settings) to 80 s (16 atoms, 6×6×6 k-mesh, spin-polarised, light settings) on 4 vCPUs, summing to 6.2 min.", "PBE+D3 single point, 2 runs (16 atoms, 216 k-points, spin-polarised, light settings): 87 s to 3.0 min each on 16 vCPUs (Intel Xeon).", "PBE+D3 relaxation, 3 runs (8 atoms): from 17 s (250 k-points, 5 steps) to 5.2 min (432 k-points, spin-polarised, 8 steps) on 4 vCPUs, summing to 9.7 min.", "PBE+D3 single point with band energies, 3 runs (8 atoms, 250 k-points): from 4 s (bands at 19 k-points) to 8 s (bands at 100 k-points) on 4 vCPUs (Intel Xeon), summing to 17 s.", "s-dftd3, D3 dispersion energies at several volumes (8 atoms): 1 s on 4 vCPUs (AMD EPYC).", "Together these used 2.3 vCPU-hours."]}}